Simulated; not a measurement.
{"formula": "GaSbO4", "space_group": "Cmmm", "property": "Bader charges", "method": {"name": "r²SCAN, with Bader's analysis of the density", "program": "our DFT code", "known_error": "In our tests on over 100 crystals, our DFT code's and VASP's mean charges of an element differed by 0.01 e in the median, and by about 0.3 e at most, in perchlorates, where our DFT code's match a calculation with all the electrons."}, "notes": ["A Bader charge is not an oxidation state: in a salt it's usually smaller, and in an alloy it also counts how the atoms share the space.", "Our own script averages the atoms' charges, and gives any maximum of the density on a bond between two like atoms of a non-metal or metalloid to those atoms.", "The values leave out spin–orbit coupling.", "The remaining notes are on the crystal's structure and ground state.", "The gap in r²SCAN is typically 20 to 30% too narrow, by our tests."], "structure": {"cell": {"a": 6.38, "b": 6.614, "c": 3.063}, "sites": [["Ga", "2a", 0, 0, 0], ["Sb", "2c", 0.5, 0, 0.5], ["O", "4h", 0.1935, 0, 0.5], ["O", "4i", 0, 0.3052, 0]], "relaxed_in": "r²SCAN", "starting_structure": "a calculated one from the Materials Project"}, "values": {"mean_charges_e": {"Ga": 2.07, "Sb": 3.1, "O": -1.29}, "mean_basin_volumes_Å3": {"Ga": 7.0, "Sb": 8.9, "O": 12.2}}, "ground_state": {"method": "r²SCAN", "program": "our DFT code", "energy_above_hull_meV_per_atom": 0, "magnetic_order": "none"}, "run_times": {"this_property": ["Our DFT code, r²SCAN single point with Bader charges (6 atoms, 576 k-points): 6 s on 4 vCPUs (AMD EPYC)."]}}